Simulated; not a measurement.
{"formula": "Mo3Ge", "space_group": "Pm-3n", "property": "plasma frequency and Fermi velocity", "method": {"name": "r²SCAN", "program": "The DFT code and BoltzTraP2 26.3.1", "known_error": "In our tests on 28 metals, its plasma frequencies missed the measured ones by 13% in the median and were mostly too high, most of all in the magnets Fe and FeSn, at 1.7 and 2.6 times the measured."}, "notes": ["BoltzTraP2 interpolated the bands from 408 irreducible k-points. The sums over the Fermi surface are at 300 K, without spin–orbit coupling. The plasma frequency is Drude's, unscreened. All electrons are taken to have one mean free path λ, which isn't calculated. Correlations that make electrons heavier are left out."], "values": {"plasma_frequency_eV": 5.77, "rms_fermi_velocity_1e5_m_per_s": 6.32, "resistivity_times_mean_free_path_1e-16_ohm_m2": 9.5}, "structure": {"cell": {"a": 4.934}, "sites": [["Mo", "6c", 0.25, 0, 0.5], ["Ge", "2a", 0, 0, 0]], "relaxed_in": "r²SCAN", "starting_structure": "a calculated one from the Materials Project"}, "ground_state": {"method": "r²SCAN", "program": "dft", "energy_above_hull_meV_per_atom": 0, "magnetic_order": "none"}, "run_times": {"this_property": ["r²SCAN single point with band energies, 5 runs (8 atoms, 500 k-points): from 5 s (bands at 40 k-points) to 11 s (bands at 168 k-points) on 4 vCPUs (AMD EPYC), summing to 45 s.", "r²SCAN single point with band energies, 4 runs (8 atoms, 500 k-points): from 5 s (bands at 320 k-points) to 12 s (bands at 408 k-points) on 16 vCPUs, summing to 33 s.", "BoltzTraP2, band interpolation and Boltzmann transport, 4 runs (8 atoms, 6 bands): from 8 s (40 irreducible k-points) to 13 s (84 irreducible k-points) on 4 vCPUs (AMD EPYC), summing to 39 s.", "Together these used 14 vCPU-minutes."]}}